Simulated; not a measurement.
{"fragment": "AlH3Br", "formula": "AlH3Br", "face": "γ-TiAl(110)", "about": "Part of a network of reactions for the thermal atomic layer deposition of TiAl on itself. The slab was cut from the crystal at rev-vdW-DF2's lattice (a = 2.808, c = 4.064 Å), and is 8.4 Å thick, with its lowest 57% of atoms held and Al outermost. Its indices are those of the usual four-atom cell, whose a is √2 times that one. In rev-vdW-DF2 it had the lowest surface energy, by only 1 to 3%, of 8 endings of 5 low-index faces that aren't polar, each in its smallest cell, at chemical potentials midway between those of the film's equilibria with its two neighbouring solids. In rev-vdW-DF2's tests of this slab with Cl, CO and an adatom, a finer k-mesh than the energies' moved an energy of adsorption by up to 0.02 eV (1.3%), a wider cell (where the site was the same) by 0.02 eV (1.4%), and more held layers by 0.09 eV (6.0%), where the percentages are of those energies' mean size. The film is taken to be this form of the crystal, though it may grow in another, or be amorphous. The clean slab has no moment in rev-vdW-DF2, but r²SCAN+rVV10 has a magnetic state that is 5 meV an atom lower, which isn't used.", "method": "Plane-wave PAW DFT. rev-vdW-DF2 made the structures and vibrations, from starts that learned potentials proposed, and r²SCAN+rVV10, optB88-vdW and RPBE are single points on those structures. optB88-vdW is close kin to rev-vdW-DF2, so their agreement shows little, and RPBE has no dispersion, so it binds large fragments too weakly. A star marks what is adsorbed. Each fragment is alone in its cell on a clean face, where a film that grows is crowded and rough. Energies are electronic, with no zero-point energy unless they say so. The slab is Al48Ti36, with its lowest 48 atoms held, in a cell of 1.37 nm² by 25 Å, with a dipole correction. Its k-mesh is 2×2 shifted for structures and 3×3 for energies, which are extrapolated from a Gaussian smearing of 0.2 eV. Each energy had a search for lower electronic states. rev-vdW-DF2's also tested for a magnet, and the other methods have spin only where it found one. Free molecules and solids were relaxed in rev-vdW-DF2 too, in cells and meshes of their own, and each method has one cutoff for them and the slab. Atoms count as bonded within 1.22 times the sum of their covalent radii plus 0.1 Å, and hollows of different stacking aren't told apart. Wavenumbers are with the slab held still, so by the reduced mass the stretch of a bond to one of its atoms is too low, by up to about half where that atom is much the lighter.", "search": "The learned potential PET-MAD relaxed 40 starts, which were made by docking it at random sites. It then tried 16 changes to the lowest. Another learned potential relaxed 96 more starts. DFT relaxed 6 of the proposed structures.", "known_errors": ["Against 9 binding energies of H, O and small molecules on Ru, Rh and Ir, derived from measurements, the mean absolute error was 0.33 eV (29% of the mean size) in rev-vdW-DF2, 0.49 (43%) in r²SCAN+rVV10, 0.33 (29%) in optB88-vdW and 0.29 (25%) in RPBE. In rev-vdW-DF2, all of them were too strong. RPBE's error is mostly that of NH₃ and two alkanes, which it binds too weakly or not at all. In rev-vdW-DF2, 7 differences between them of over 0.2 eV (0.61 on average) were 25% off, and 100% had the right sign. So rev-vdW-DF2 missed our pass mark (0.2 eV and 25%, with differences under 50% off and 85% right in sign). Trends between faces are barely tested. No measured case had a halogen, a precursor or a large ligand, or was on Mo or a compound.", "In all 26 whole reactions that were checked against tabulated enthalpies (of metal halides, carbonyls and RuO₄), all four methods put the way from the gaseous precursor to the film too far uphill, by a mean 1.6 to 1.9 eV a molecule (47% to 57% of the mean size). Their spread doesn't show this error, and how it's shared among the steps is unknown.", "A random 75 early fragments were searched again, about three times as hard and from another seed. In rev-vdW-DF2 that found a state over 0.1 eV lower (3% of a mean formation energy) in 6 of them, by at most 0.8 eV. The larger ones among them had had about 50 to 65 starts on PET-MAD, where later ones have 112."], "first_starts_that_became_something_else_on_PET-MAD": {"AlH2Br* + H*": 23, "AlHBr* + 2 H*": 2, "AlH* + Br* + 2 H*": 1, "AlH3* + Br*": 1}, "formation_energy_eV": {"reaction": "Al(solid) + HBr(g) + H2(g) → AlH3Br*", "rev-vdW-DF2": -2.61, "r²SCAN+rVV10": -2.84, "optB88-vdW": -2.77, "RPBE": -2.01, "range": "0.83 eV, 32% of their mean size (0.23 eV without RPBE)", "signs": "agree"}, "in_rev-vdW-DF2": {"bonded": "Al to 4 Al and 1 Ti; H to 2 Ti; H to 1 Al (×2)", "bonds_to_the_slab_Å": {"Al1–Ti(s)": [2.75], "Al1–Al(s)": [2.77, 2.77, 2.95, 2.95], "H3–Ti(s)": [1.85, 1.88], "H4–Al(s)": [1.77], "H5–Al(s)": [1.76]}, "own_bonds_Å": {"Al1–Br2": 2.31, "Al1–H4": 1.78, "Al1–H5": 1.78}, "bader_charge_e": -1.78, "bader_charges_e": {"Al1": 1.51, "Br2": -0.77, "H3": -0.87, "H4": -0.82, "H5": -0.83}, "work_function_eV": {"clean": 4.29, "with_it": 4.73}, "d_band_centre_of_the_bonded_atoms_when_clean_eV": 1.13, "largest_move_of_a_slab_atom_Å": 0.27, "wavenumbers_cm-1": "26 38 104 184 219 285 399 610 644 1096 1143 1198 1227 1295 1330", "poses_and_their_eV_above_it_on_the_structures_mesh": [["Al to 4 Al and 1 Ti; H to 2 Ti; H to 1 Al (×2)", 0.0], ["Al to 2 Al and 2 Ti; H to 1 Al and 1 Ti (×2); H to 1 Al", 0.11], ["Al to 2 Al and 2 Ti; Br to 1 Al; H to 1 Ti (×2)", 0.34], ["Al to 4 Al and 1 Ti; Br to 1 Al; H to 1 Al (×3)", 0.56]], "structure_Å": "Al1 0.00 0.00 1.44; Br2 -0.03 1.41 3.27; H3 0.04 -1.30 -0.13; H4 1.30 -1.16 1.80; H5 -1.29 -1.18 1.78; Ti(s) 0.01 0.13 -1.31; Al(s) 2.05 1.54 -0.02; Al(s) -2.04 1.54 -0.03; Al(s) 2.13 -1.30 0.25; Al(s) -2.13 -1.30 0.24; Ti(s) 0.01 -2.70 -1.39"}, "doubts": ["Some of these results are doubtful; see the notes after them."], "notes_on_the_results": {"doubts": ["It is 0.11 eV higher in rev-vdW-DF2 in the lowest pose found with no bond past the usual limit.", "In DFT 1 of its 6 starts didn't stay whole, and the lowest of those became AlH2Br* + H*, so this minimum may be a high and short-lived one, whose energy is no guide to how strongly the face binds it."]}, "run_times": ["a search for a fragment's poses with the learned potential PET-MAD (89 atoms): 254 s on 16 vCPUs (AMD EPYC).", "relaxations with a learned potential, and not DFT (89 atoms): 12 s on one shared H100.", "rev-vdW-DF2 relaxation of a slab, 7 runs (84 to 89 atoms): 24 to 184 s each on 16 vCPUs (AMD EPYC, Intel Xeon).", "rev-vdW-DF2 single point on a slab, with a search for lower electronic states, 3 runs (84 to 89 atoms): 22 to 602 s each on 16 vCPUs (AMD EPYC, Intel Xeon).", "r²SCAN+rVV10 single point on a slab, with a search for lower electronic states, 2 runs (84 to 89 atoms): 85 to 123 s each on 16 vCPUs (AMD EPYC).", "optB88-vdW single point on a slab, with a search for lower electronic states, 2 runs (84 to 89 atoms): 35 to 128 s each on 16 vCPUs (AMD EPYC, Intel Xeon).", "RPBE single point on a slab, with a search for lower electronic states, 2 runs (84 to 89 atoms): 26 to 31 s each on 16 vCPUs (AMD EPYC).", "rev-vdW-DF2 force constants of an adsorbate by finite differences in the DFT code (89 atoms): 359 s on 16 vCPUs (AMD EPYC)."]}